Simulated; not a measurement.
{"capacitor": "A film of polar (Pca2₁) Hf₀.₅Zr₀.₅O₂ (111), 6 cation planes thick, at the polar bulk's lattice, between Ru(0001) electrodes", "model": "It's a periodic stack at 0 K, which starts as one domain with abrupt, coherent interfaces, though the search may move their outermost anions. One slab of the electrode joins the film's top to the next image's bottom, which shorts the capacitor. The cell's area is 45.3 Å², each plane has 4 of the film's cations, and the electrodes are strained onto it. The alloy is one ordered arrangement, with the same composition in every layer, so its gap can differ from a random alloy's. Unless a change is named, the film starts stoichiometric, with each face ending in a whole plane of O, one for each outermost cation. Its polar axis is at about 55° to its normal. Polarisation is counted from the cubic fluorite's, with every O kept between its two planes of cations.", "method": "Plane-wave PAW DFT in VASP 6.6.1 at 520 eV, with 4 irreducible k-points, Gaussian smearing of 0.15 eV and no spin. For each face the learned potential PET-MAD proposed structures, from a basin-hopping search of the registry and the outermost atoms' places, at one orientation of the electrode. Where it found several low ones, they were ranked by three DFT steps each, in a film of 4 cation planes whose middle was held as in the bulk. The whole stack's atoms and its third cell vector were then relaxed in r²SCAN+rVV10, with PET-MAD proposing the steps. Every other method is a single point on that structure. A barrier is the distance from the Fermi level to the film's band edge, extrapolated to its outermost cations along the straight line of the electrostatic potential at its middle's atoms, whose slope is the field. In a polar (001) fluorite that line is fitted with a tail from each face, which falls to 31% a plane, so its field is the one that the middle would have without the faces' distortions. r²SCAN+rVV10's edges are those of a crystal that repeats the film's middle, on a Γ-centred mesh and without spin–orbit coupling. Each other method's edges are those, moved by its difference from r²SCAN+rVV10 in the bulk. r²SCAN+rVV10, PBEsol, LDA and RPBE, whose gaps are too small, are each self-consistent in the whole stack, as is TASK, whose gap is wider. The values with HSE06's edges keep r²SCAN+rVV10's potential and Fermi level in the stack. The polarisation is the Berry phase of the crystal that repeats the middle, and the displacement field adds the electrons' response to the film's field, by PBEsol's optical permittivity. A layer's offset is null where it lacks a fifth or more of the bulk's anions. A contact is a pair within 1.2 times the sum of its covalent radii, and isn't a bond where anions lie between two metals.", "known_errors": "These ideal interfaces miss our marks against measured ones, which are rough, oxidised and full of defects. Our 52 barriers with HSE06's edges are a mean of 0.6 eV (28%) off, counting three that we couldn't calculate as wholly wrong, and their changes between electrodes 0.47 eV (94%), with 71% of signs right. In GaN the Fermi level always came out too near the valence band, by up to 1.2 eV. In our own tests, HSE06 in the whole stack differed from its edges alone by a mean of 0.15 eV, and by up to 0.7 (25%). An electrode twice as thick moved two stacks' barriers by up to 0.07 eV (3%), and Quantum ESPRESSO matched VASP's PBEsol barriers to a mean of 0.01 eV (under 1%). The barriers' changes on switching also miss our mark. Eight are a mean of 0.7 eV (130%) from measured ones, which is worse than guessing no change. SrRuO₃'s screening length on BaTiO₃ is 2.1 and 3.4 times two measured ones. An electrode twice as thick moved two stacks' changes by 0.05 eV (14 and 10%). Faces of nearly the same energy can have very different barriers, and the search can miss a lower one. Between HfO₂, Hf₀.₅Zr₀.₅O₂ and ZrO₂ on one electrode, beyond the usual shift between those films, 30% of the barriers differed by over 0.25 eV (14% of their mean), and the worst by 2.5 eV, which can reverse the change on switching. So such a difference may come from the face that was found, and not from the film or electrode.", "numerical_checks": "The relaxation took 5 DFT points, and left a largest force of 0.018 eV/Å. A single point with spin ended with no moment over 0.05 µB. A finer k-mesh moves PBEsol's barriers by up to 0.009 eV (0.2% of its gap), and the voltage across the film from 0.187 to 0.182 V (by 3%).", "the_film's_bulk": {"lattice": "stress-free", "atoms_in_its_cell": 12, "that_cell's_r²SCAN+rVV10_edges_A": [5.245, 5.035, 5.057], "angles_deg": [90.0, 90.0, 90.0], "gaps_eV": {"r²SCAN+rVV10": 4.59, "PBEsol": 4.03, "LDA": 3.97, "RPBE": 4.14, "TASK": 5.33, "HSE06": 5.75}, "the_polar_phase's_r²SCAN+rVV10_polarisation_across_the_film_uC_per_cm2": 31.9, "its_PBEsol_optical_permittivity": 5.31}, "the_electrodes": {"crystal": "hcp Ru", "face": "Ru(0001)", "r²SCAN+rVV10_bulk_a_b_c_A": [2.699, 2.699, 4.255], "principal_strains_to_fit_the_film_percent": [2.6, -0.1], "atomic_planes": 6, "atoms_in_its_first_plane": {"Ru": 7}}, "on_switching": {"about": "The downward state is the upward one inverted. Each polarity has its own lowest interfaces, so these include any change in their bonding or registry, which a real electrode may not follow. The effective screening length is ε₀ times the barrier's change over the displacement field's, and is negative where that bonding outweighs the imperfect screening.", "either_electrode": {"electron_barrier_with_the_polarisation_pointing_away_less_towards_it_eV": {"r²SCAN+rVV10": -0.21, "PBEsol": -0.19, "LDA": -0.18, "RPBE": -0.19, "TASK": -0.22, "the_methods_agree_in_sign": "yes", "PBEsol_on_a_finer_k-mesh": -0.18}, "r²SCAN+rVV10_effective_screening_length_A": -0.026}}, "polarised_upwards": {"outcome": "It stays polar, with 109% of the bulk's polarisation across its middle.", "between_the_outermost_cation_planes_A": 14.74, "barriers_at_the_bottom_and_top_eV": {"HSE06's edges on r²SCAN+rVV10's line-up": {"for_electrons": [2.24, 2.45], "for_holes": [3.5, 3.29]}, "r²SCAN+rVV10": {"for_electrons": [1.82, 2.02], "for_holes": [2.77, 2.56]}, "PBEsol": {"for_electrons": [1.56, 1.74], "for_holes": [2.46, 2.27]}, "LDA": {"for_electrons": [1.5, 1.68], "for_holes": [2.46, 2.28]}, "RPBE": {"for_electrons": [1.62, 1.81], "for_holes": [2.51, 2.32]}, "TASK": {"for_electrons": [2.18, 2.4], "for_holes": [3.13, 2.91]}, "PBEsol_on_a_finer_k-mesh": {"for_electrons": [1.55, 1.73], "for_holes": [2.46, 2.28]}}, "upward_field_in_the_film_MV_per_cm": {"r²SCAN+rVV10": 1.4, "PBEsol": 1.3, "LDA": 1.2, "RPBE": 1.3, "TASK": 1.5}, "r²SCAN+rVV10_in_the_middle": {"upward_polarisation_of_its_structure_at_no_field_uC_per_cm2": 34.7, "upward_displacement_field_uC_per_cm2": 35.4, "strain_across_the_film_percent": 0.0}, "r²SCAN+rVV10_cation_planes_from_the_bottom": {"height_A": [0.0, 2.96, 5.91, 8.86, 11.81, 14.74], "cations'_offset_above_their_layer's_anions_A": [0.16, 0.19, 0.18, 0.18, 0.18, 0.23], "that_offset_in_the_bulk_A": [0.17, 0.17, 0.17, 0.17, 0.17, 0.17], "states_at_the_Fermi_level_per_eV_and_cation": [0.092, 0.0054, 0.00026, 0.00035, 0.0063, 0.12], "nearest_phase_of_each_layer": ["polar upwards", "polar upwards", "polar upwards", "polar upwards", "polar upwards", "polar upwards, but distorted"], "cations'_mean_Bader_charge_e": [2.57, 2.67, 2.67, 2.67, 2.67, 2.52]}, "r²SCAN+rVV10_interfaces": {"bottom": {"outermost_cations_to_the_electrode's_first_plane_A": 2.89, "that_plane's_buckling_A": 0.15, "outermost_non-metals'_heights_beyond_those_cations_A": {"O": [0.73, 0.79, 0.83, 0.98]}, "contacts_from_the_film_to_the_electrode": [{"pair": "O–Ru", "per_nm2": 11.0, "shortest_and_mean_A": [1.98, 2.18]}, {"pair": "Zr–Ru", "per_nm2": 17.7, "shortest_and_mean_A": [2.96, 3.44]}, {"pair": "Hf–Ru", "per_nm2": 15.5, "shortest_and_mean_A": [3.0, 3.43]}], "Bader_charge_of_the_electrode's_nearer_half_e_per_nm2": 1.36, "outermost_non-metals'_mean_Bader_charges_e": {"O": -1.24}, "search": "Of 192 structures relaxed on PET-MAD, no other was distinct and low enough to try in DFT."}, "top": {"outermost_cations_to_the_electrode's_first_plane_A": 2.8, "that_plane's_buckling_A": 0.16, "outermost_non-metals'_heights_beyond_those_cations_A": {"O": [-0.31, 0.65, 0.74, 0.79]}, "contacts_from_the_film_to_the_electrode": [{"pair": "O–Ru", "per_nm2": 6.6, "shortest_and_mean_A": [2.04, 2.09]}, {"pair": "Zr–Ru", "per_nm2": 17.7, "shortest_and_mean_A": [2.95, 3.4]}, {"pair": "Hf–Ru", "per_nm2": 13.3, "shortest_and_mean_A": [3.0, 3.3]}], "Bader_charge_of_the_electrode's_nearer_half_e_per_nm2": -0.75, "outermost_non-metals'_mean_Bader_charges_e": {"O": -1.27}, "search": "PET-MAD relaxed 192 structures, and DFT tried 4. In J/m² over the chosen one they had 0.00, 0.05, 0.06, 0.30 in r²SCAN+rVV10, roughly, and 0.00, 0.02, 0.09, 0.31 on PET-MAD."}}, "r²SCAN+rVV10_structure": {"formula": "O48Hf12Zr12Ru42", "cell_A": [[-3.486, 6.227, 0.0], [-7.27, 0.0, 0.0], [1.639, 1.411, 30.855]], "only_these_atoms_are_printed": "those from 0.7 Å inside the outermost cations' planes to 3.7 Å outside", "atoms_x_y_z_A": "Ru -5.79 2.93 -2.95; Ru -7.83 4.69 -2.94; Ru -3.77 1.13 -2.92; Ru -6.31 0.36 -2.90; Ru -1.17 1.98 -2.88; Ru -3.25 3.81 -2.83; Ru -5.31 5.57 -2.80; O -7.80 4.45 -0.98; O -1.07 1.62 -0.83; O -5.64 1.07 -0.79; O -3.28 4.18 -0.73; O -5.45 5.34 -0.43; Hf -3.52 6.19 -0.10; Zr -5.18 3.18 -0.06; Zr -7.33 6.21 -0.03; Hf -8.94 3.23 0.20; O -3.51 2.00 0.53; O -5.01 5.52 14.18; O -8.61 3.55 14.43; Hf -6.71 4.29 14.60; Zr -3.21 4.29 14.74; Zr -1.05 1.32 14.80; Hf -4.87 1.39 14.82; O -6.51 0.15 15.39; O -2.95 1.71 15.48; O -5.03 3.40 15.54; Ru -5.93 0.43 17.45; Ru -3.13 1.40 17.51; Ru -7.31 4.94 17.53; Ru -5.25 3.24 17.56; Ru -7.87 2.34 17.56; Ru -4.67 5.84 17.58; Ru -2.58 4.08 17.61"}}, "run_times": ["r²SCAN+rVV10 relaxation of the film's bulk crystal in VASP (12 atoms): 830 s on 32 vCPUs (AMD EPYC).", "r²SCAN+rVV10, PBEsol, LDA, RPBE, TASK band edges of the film's bulk crystal in VASP (12 atoms): 117 s on 32 vCPUs (AMD EPYC).", "HSE06 band edges of the film's bulk crystal in VASP (12 atoms): 3,415 s on 32 vCPUs (AMD EPYC).", "r²SCAN+rVV10 Berry phases and PBEsol optical permittivity of the film's bulk crystal in VASP (12 atoms): 938 s on 32 vCPUs (AMD EPYC).", "r²SCAN+rVV10 relaxation of an electrode's bulk crystal in VASP (2 atoms): 217 s on 16 vCPUs (AMD EPYC).", "search for an interface's structure with the learned potential PET-MAD, 2 runs (78 atoms): 348 to 415 s each on 32 vCPUs (AMD EPYC).", "first relaxation of a capacitor with the learned potential PET-MAD, 5 runs (90 to 114 atoms): 17 to 27 s each on 8 vCPUs (AMD EPYC, Intel Xeon).", "r²SCAN+rVV10 relaxation of a capacitor in VASP, with steps from PET-MAD, 5 runs (90 to 114 atoms): 1,007 to 2,042 s each on 32 vCPUs (AMD EPYC, Intel Xeon).", "r²SCAN+rVV10 single point of a capacitor in VASP, with Bader charges by critic2 (114 atoms): 701 s on 32 vCPUs (Intel Xeon).", "PBEsol, LDA, RPBE single points of a capacitor in VASP (114 atoms): 815 s on 32 vCPUs (AMD EPYC).", "PBEsol single point of a capacitor in VASP (114 atoms): 1,480 s on 32 vCPUs (AMD EPYC).", "r²SCAN+rVV10 single point of a capacitor with spin in VASP (114 atoms): 1,820 s on 32 vCPUs (Intel Xeon).", "TASK single point of a capacitor in VASP (114 atoms): 727 s on 32 vCPUs (Intel Xeon).", "r²SCAN+rVV10 band edges and Berry phase of a crystal that repeats the film's middle in VASP (12 atoms): 73 s on 32 vCPUs (AMD EPYC)."]}